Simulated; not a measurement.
{"formula": "ScZrFeRh", "space_group": "P4mm", "property": "magnetic ground state among collinear orders", "method": {"name": "r²SCAN", "program": "dft", "known_error": "On metals of V to Ni other than oxides and halides in our tests, it told rightly whether a magnet has a net moment or is an antiferromagnet in 82 of 96, made strong magnets' net moments 14% too large on average, and gave moments to 13 of 22 that have no magnetic order. Its competing phases and elements may have used any of our builds. Put on one zero, their energies agreed within 0.13 meV per atom in nine of ten, but about one magnetic run in fifty ended in another state."}, "notes": ["The moments are spins alone, and a site's is that within a sphere whose radius is about 0.4 of its atom's shortest bond.", "r²SCAN puts the magnetic metals Cr, Fe and Co too low in energy beside many of their compounds, so one that has been made can seem unstable, most of all where that element is among its competing phases.", "Plain r²SCAN's moments in the antiferromagnetic metals that we tested were about right where the measured ones are large, but 1 to 2 μB too high where those are about 2 μB or less. Plain r²SCAN also gives moments, small or large, to many metals that have no magnetic order."], "caution": "Some of these results are doubtful; see the notes after them.", "structure": {"cell": {"a": 3.188, "c": 6.469}, "sites": [["Sc", "1a", 0, 0, 0], ["Zr", "1a", 0, 0, 0.4803], ["Fe", "1b", 0.5, 0.5, 0.2518], ["Rh", "1b", 0.5, 0.5, 0.743]], "relaxed_in": "r²SCAN", "starting_structure": "a calculated one from the Alexandria database"}, "values": {"magnetic_order": "antiferromagnetic", "kind_of_order_is_decided_in_this_method": false, "net_moment_μB_per_formula_unit": 0.0, "site_moments_μB": {"Fe": [1.24, -1.24], "Rh": [0.15, -0.15]}, "list_of_orders": [{"order": "parallel spins", "energy_meV_per_magnetic_atom": 0}, {"order": "the ground state's order (spins opposed in half of the Fe–Fe pairs at 3.20 Å, all at 4.52 Å and none at 6.44 Å)", "energy_meV_per_magnetic_atom": 0.5}, {"order": "spins opposed in none of the Fe–Fe pairs at 3.20 Å, none at 4.52 Å and all at 6.44 Å", "energy_meV_per_magnetic_atom": 5.5}, {"order": "spins opposed in 1/4 of the Fe–Fe pairs at 3.20 Å, half at 4.52 Å and none at 6.44 Å", "energy_meV_per_magnetic_atom": 9.2}, {"order": "spins opposed in all of the Fe–Fe pairs at 3.20 Å, none at 4.52 Å and none at 6.44 Å (0.8 μB on Fe)", "energy_meV_per_magnetic_atom": 50}]}, "ground_state": {"method": "r²SCAN", "program": "dft", "energy_above_hull_meV_per_atom": 120}, "notes_on_the_results": {"notes": ["By their coarse meshes of k-points, the list's energies can be several meV off.", "The magnetic order is undecided, since the lowest states are too close to rank with confidence. One of them has a net moment of 0.3 μB per formula unit, and the values are for another. Spins are opposed in half of the Fe–Fe pairs at 3.19 Å and in all at 4.51 Å. The spins form alternating (100) layers, 3.2 Å apart.", "This is the lowest state found from 13 collinear starts. The list's distances and energies, per Fe, are from rougher runs with fewer k-points, on the structure relaxed from parallel spins. With the two compared states relaxed and with the full k-points, this state lies 3.6 meV per Fe below parallel spins. The list leaves out further states, from +21 up.", "In its magnetic order, a distortion strains the crystal by up to 0.3%, which is averaged out in the structure that is given."]}}